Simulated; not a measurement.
{"material": "amorphous Mg₀.₈B₀.₂O₀.₈N₀.₂ on Ge", "family": "amorphous insulators on silicon, germanium and other cubic channels", "design": {"channel": "Ge", "host": "Mg", "guest": "B", "share": 0.2, "nitrogen": 0.2}, "what": "one periodic stack of amorphous Mg₀.₈B₀.₂O₀.₈N₀.₂ and Ge(001), with two interfaces", "formula": "Mg68B17Ge88N21O78", "method": "A stack is periodic, with two abrupt interfaces on Ge(001), and has no native oxide, interlayer, hydrogen or fixed charge. The insulator has just enough extra anions to take the electrons of the faces' cut bonds. The insulator was melted and quenched between the faces by the learned potential PET-MAD, with every mass set to 25 u, under restraints that keep the channel whole, its back bonds free of anions, the anions apart and the film unpolarised. Then r²SCAN relaxed it for up to about eight steps at one k-point, with the channel's inner planes held, and lined up the two sides by the potentials at their atoms. The insulator's edges are medians over 6 cells of the glass alone, which PET-MAD quenched and r²SCAN relaxed. They are from PBE0 with 1/ε∞ of exact exchange, in one snapshot of PET-MAD's zero-point and 300 K vibrations. The channel's edges are HSE06's at r²SCAN's lattice, with the valence edge raised as spin–orbit coupling raises r²SCAN's. The code is our DFT code, but for the channel's lattice and spin–orbit shift and the glass's ε∞, which are VASP's.", "check_against_measurements": {"summary": "This method failed its check, against internal photoemission from one group on 12 channels and photoemission from seven groups on silicon. Between channels, a change in the insulator's conduction edge over the channel's valence edge was 0.68 eV off (root mean square), where 0.5 was allowed and predicting no change gives 0.70. A change of insulator was 0.69 eV off for electrons, against 0.64, and 0.87 for holes, against 0.92. Without silica, both were about twice as far off as predicting no change. Against internal photoemission, the conduction edges of insulators other than silica lay 0.5 eV too low on silicon, on average, and 0.5 eV too high on germanium. Barriers for holes were 0.7 eV too high on average, and Al₂O₃'s and HfO₂'s on silicon 0.9 to 2.3 eV too high. Nine of the alloy channels weren't compared, SiGe among them. The channel's gap, which the barrier for electrons subtracts, is unchecked, as are the density, the permittivity and the bonds.", "properties": {}}, "caveats": ["The potential feels no long-range field, and it sets where the ions near the interface end up, and so the interface's dipole. Melting eight pairs again in r²SCAN moved their mean barriers by up to 0.7 eV, and the standard errors leave that out.", "A stack has a gap if r²SCAN gives it over 0.3 eV at its one k-point. The others are averaged in, and the mean is unsound if they are the majority.", "By our own rule, a cell is partly crystallised if its cations' strongest Bragg peak is over half a perfect crystal's. Glassy ones have 0.15 to 0.4 of it, and some lie between.", "The hybrid's gaps of these glasses can miss those of real films by about 2 eV either way. Silica's is 9.9 eV against a measured 8.9 (Afanas'ev and Stesmans, 2000)."], "this_stack": {"electron_barrier_ev": 2.696, "hole_barrier_ev": 1.733, "r2scan_gap_at_one_k_point_ev": 0.355}, "mean_of_all_stacks": {"electron_barrier_ev": null, "hole_barrier_ev": null, "percent_with_a_gap": 40.0}, "partly_crystallised": false, "strongest_bragg_peak_of_the_cations": 0.135, "mean_atom_of_the_channel_faces": {"bonds_to_insulator_anions": 1.812, "bonds_to_insulator_cations": 0.312, "bonds_along_the_face": 0.125, "share_with_under_four_bonds": 0.125}, "largest_force_left_ev_angstrom": 0.138, "quench_ps": 14.1, "structure_from_learned_potential": {"lattice_angstrom": [[11.361, 0.0, 0.0], [0.0, 11.361, 0.0], [0.0, 0.0, 33.722]], "sites_fractional": [["Ge", 0.9697, 0.983, 0.419], ["Ge", 0.2795, 0.2707, 0.4157], ["Ge", 0.0373, 0.49, 0.4257], ["Ge", 0.2286, 0.7114, 0.4295], ["Ge", 0.56, 0.0136, 0.4264], ["Ge", 0.7524, 0.2358, 0.4333], ["Ge", 0.4965, 0.4826, 0.414], ["Ge", 0.7888, 0.7779, 0.4119], ["Ge", 0.1327, 0.3726, 0.374], ["Ge", 0.393, 0.1103, 0.3844], ["Ge", 0.1227, 0.8615, 0.3844], ["Ge", 0.376, 0.6328, 0.3803], ["Ge", 0.6385, 0.3549, 0.3803], ["Ge", 0.8694, 0.1335, 0.3788], ["Ge", 0.6321, 0.8762, 0.3752], ["Ge", 0.8916, 0.6093, 0.3824], ["Ge", 0.0001, 0.2482, 0.3363], ["Ge", 0.2501, 0.994, 0.3418], ["Ge", 0.0003, 0.7483, 0.3381], ["Ge", 0.2561, 0.5062, 0.3363], ["Ge", 0.5003, 0.2451, 0.3379], ["Ge", 0.7549, 0.0058, 0.3352], ["Ge", 0.4999, 0.7511, 0.3369], ["Ge", 0.751, 0.4971, 0.3393], ["Ge", 0.125, 0.125, 0.2948], ["Ge", 0.375, 0.375, 0.2948], ["Ge", 0.125, 0.625, 0.2948], ["Ge", 0.375, 0.875, 0.2948], ["Ge", 0.625, 0.125, 0.2948], ["Ge", 0.875, 0.375, 0.2948], ["Ge", 0.625, 0.625, 0.2948], ["Ge", 0.875, 0.875, 0.2948], ["Ge", 0.0, 0.0, 0.2527], ["Ge", 0.25, 0.25, 0.2527], ["Ge", 0.0, 0.5, 0.2527], ["Ge", 0.25, 0.75, 0.2527], ["Ge", 0.5, 0.0, 0.2527], ["Ge", 0.75, 0.25, 0.2527], ["Ge", 0.5, 0.5, 0.2527], ["Ge", 0.75, 0.75, 0.2527], ["Ge", 0.125, 0.375, 0.2106], ["Ge", 0.375, 0.125, 0.2106], ["Ge", 0.125, 0.875, 0.2106], ["Ge", 0.375, 0.625, 0.2106], ["Ge", 0.625, 0.375, 0.2106], ["Ge", 0.875, 0.125, 0.2106], ["Ge", 0.625, 0.875, 0.2106], ["Ge", 0.875, 0.625, 0.2106], ["Ge", 0.0, 0.25, 0.1684], ["Ge", 0.25, 0.0, 0.1684], ["Ge", 0.0, 0.75, 0.1684], ["Ge", 0.25, 0.5, 0.1684], ["Ge", 0.5, 0.25, 0.1684], ["Ge", 0.75, 0.0, 0.1684], ["Ge", 0.5, 0.75, 0.1684], ["Ge", 0.75, 0.5, 0.1684], ["Ge", 0.125, 0.125, 0.1263], ["Ge", 0.375, 0.375, 0.1263], ["Ge", 0.125, 0.625, 0.1263], ["Ge", 0.375, 0.875, 0.1263], ["Ge", 0.625, 0.125, 0.1263], ["Ge", 0.875, 0.375, 0.1263], ["Ge", 0.625, 0.625, 0.1263], ["Ge", 0.875, 0.875, 0.1263], ["Ge", 0.999, 0.001, 0.0832], ["Ge", 0.2566, 0.2452, 0.0809], ["Ge", 0.0041, 0.4996, 0.083], ["Ge", 0.2427, 0.7574, 0.0824], ["Ge", 0.504, 0.0006, 0.083], ["Ge", 0.7405, 0.2595, 0.0864], ["Ge", 0.4973, 0.499, 0.0828], ["Ge", 0.753, 0.7524, 0.0814], ["Ge", 0.1206, 0.3627, 0.0385], ["Ge", 0.395, 0.1289, 0.0368], ["Ge", 0.1191, 0.8846, 0.0364], ["Ge", 0.3714, 0.6279, 0.0427], ["Ge", 0.616, 0.3692, 0.0393], ["Ge", 0.8638, 0.1318, 0.0481], ["Ge", 0.6393, 0.8919, 0.0378], ["Ge", 0.8854, 0.6275, 0.0406], ["Ge", 0.9571, 0.2682, 0.0032], ["Ge", 0.2716, 0.9965, 0.9968], ["Ge", 0.0273, 0.7263, 0.9936], ["Ge", 0.2566, 0.5456, 0.9862], ["Ge", 0.5641, 0.2027, 0.9916], ["Ge", 0.7371, 0.0577, 0.9971], ["Ge", 0.4836, 0.7798, 0.0039], ["Ge", 0.7528, 0.495, 0.0031], ["O", 0.2691, 0.0907, 0.7849], ["O", 0.8047, 0.2682, 0.7401], ["Mg", 0.2915, 0.8455, 0.6087], ["N", 0.8196, 0.067, 0.9513], ["B", 0.861, 0.0565, 0.8376], ["O", 0.9386, 0.7486, 0.951], ["Mg", 0.7779, 0.3848, 0.6058], ["O", 0.5309, 0.7602, 0.87], ["B", 0.4633, 0.7272, 0.5662], ["Mg", 0.7297, 0.721, 0.5771], ["Mg", 0.3814, 0.0644, 0.5654], ["O", 0.8172, 0.0197, 0.872], ["B", 0.7329, 0.5938, 0.7356], ["N", 0.7616, 0.9876, 0.7456], ["Mg", 0.724, 0.758, 0.8495], ["O", 0.5393, 0.0107, 0.9032], ["O", 0.4361, 0.4434, 0.512], ["N", 0.9886, 0.6524, 0.6578], ["Mg", 0.0457, 0.7788, 0.5711], ["O", 0.8577, 0.0049, 0.5346], ["Mg", 0.4229, 0.8761, 0.4957], ["Mg", 0.9021, 0.3008, 0.839], ["Mg", 0.0121, 0.2279, 0.7063], ["Mg", 0.2356, 0.1061, 0.7253], ["Mg", 0.5418, 0.5226, 0.6093], ["Mg", 0.708, 0.1335, 0.9054], ["N", 0.6728, 0.1048, 0.4486], ["Mg", 0.3172, 0.7401, 0.941], ["O", 0.5161, 0.0364, 0.5994], ["B", 0.1525, 0.3776, 0.697], ["Mg", 0.3873, 0.3069, 0.7069], ["Mg", 0.0978, 0.1103, 0.8046], ["O", 0.2, 0.3963, 0.9905], ["O", 0.0511, 0.8119, 0.8792], ["Mg", 0.2321, 0.2495, 0.8548], ["Mg", 0.0995, 0.3392, 0.5596], ["Mg", 0.4952, 0.8235, 0.7981], ["O", 0.0304, 0.0689, 0.4576], ["O", 0.9574, 0.0093, 0.8179], ["Mg", 0.1285, 0.0724, 0.5826], ["Mg", 0.2451, 0.1588, 0.511], ["Mg", 0.7306, 0.2384, 0.6863], ["O", 0.2505, 0.0671, 0.9504], ["Mg", 0.024, 0.6019, 0.7176], ["Mg", 0.06, 0.6509, 0.9106], ["Mg", 0.6058, 0.8558, 0.9181], ["Mg", 0.043, 0.2417, 0.4741], ["O", 0.7614, 0.5738, 0.8677], ["N", 0.9779, 0.4083, 0.466], ["Mg", 0.1289, 0.474, 0.8287], ["O", 0.3871, 0.131, 0.6963], ["O", 0.8015, 0.3892, 0.6619], ["B", 0.896, 0.5163, 0.5698], ["O", 0.2171, 0.9331, 0.7173], ["N", 0.9628, 0.4237, 0.588], ["Mg", 0.4396, 0.4743, 0.8139], ["Mg", 0.3196, 0.4688, 0.8895], ["O", 0.7119, 0.8383, 0.6297], ["Mg", 0.2485, 0.5979, 0.5672], ["B", 0.664, 0.3506, 0.548], ["Mg", 0.5308, 0.576, 0.9338], ["Mg", 0.1588, 0.9603, 0.9001], ["B", 0.8245, 0.9495, 0.7151], ["O", 0.1329, 0.6903, 0.5344], ["Mg", 0.6398, 0.3225, 0.7615], ["N", 0.8582, 0.8843, 0.4431], ["O", 0.8044, 0.1474, 0.8162], ["B", 0.4939, 0.6487, 0.8553], ["Mg", 0.2811, 0.4368, 0.4833], ["O", 0.7762, 0.3019, 0.5438], ["O", 0.9049, 0.5526, 0.5306], ["O", 0.3752, 0.3917, 0.4317], ["Mg", 0.287, 0.9148, 0.7716], ["Mg", 0.8316, 0.4208, 0.5], ["N", 0.3682, 0.7826, 0.5525], ["B", 0.0913, 0.6773, 0.6406], ["O", 0.042, 0.7659, 0.7437], ["O", 0.3738, 0.9401, 0.8221], ["N", 0.5573, 0.6877, 0.5848], ["O", 0.184, 0.2605, 0.704], ["Mg", 0.2833, 0.5278, 0.7434], ["Mg", 0.4406, 0.2486, 0.7979], ["Mg", 0.8962, 0.8965, 0.9129], ["O", 0.5657, 0.3338, 0.6947], ["O", 0.1961, 0.4576, 0.5333], ["O", 0.3668, 0.506, 0.6019], ["Mg", 0.659, 0.046, 0.796], ["B", 0.8766, 0.5256, 0.8677], ["N", 0.6644, 0.4907, 0.7291], ["N", 0.9383, 0.4783, 0.8355], ["O", 0.3538, 0.8621, 0.9854], ["O", 0.9992, 0.147, 0.6106], ["O", 0.8571, 0.3855, 0.9838], ["O", 0.2052, 0.0522, 0.8515], ["O", 0.6462, 0.4238, 0.5133], ["O", 0.6504, 0.878, 0.8111], ["O", 0.6845, 0.7044, 0.7359], ["Mg", 0.6521, 0.4271, 0.8621], ["B", 0.3126, 0.0569, 0.8268], ["O", 0.4146, 0.8633, 0.6502], ["Mg", 0.1849, 0.2345, 0.9479], ["Mg", 0.8851, 0.3601, 0.9264], ["Mg", 0.5326, 0.0628, 0.7194], ["O", 0.2884, 0.8384, 0.8967], ["Mg", 0.5515, 0.8632, 0.6155], ["O", 0.559, 0.5258, 0.4607], ["B", 0.9465, 0.0995, 0.9448], ["Mg", 0.0472, 0.9256, 0.7194], ["O", 0.8867, 0.8302, 0.5797], ["O", 0.3589, 0.6532, 0.7074], ["O", 0.3568, 0.5542, 0.9454], ["O", 0.8554, 0.5783, 0.741], ["B", 0.5949, 0.4518, 0.6957], ["Mg", 0.3231, 0.57, 0.6551], ["O", 0.251, 0.4483, 0.6892], ["Mg", 0.7528, 0.9961, 0.6493], ["O", 0.1635, 0.7986, 0.7996], ["O", 0.6318, 0.1019, 0.6699], ["Mg", 0.611, 0.1719, 0.6129], ["O", 0.1053, 0.9258, 0.5505], ["O", 0.3917, 0.3937, 0.7586], ["O", 0.7972, 0.5629, 0.5909], ["O", 0.7315, 0.8433, 0.5335], ["O", 0.015, 0.0175, 0.9269], ["B", 0.8272, 0.8949, 0.5504], ["O", 0.5751, 0.3621, 0.8148], ["O", 0.3197, 0.2243, 0.558], ["N", 0.8906, 0.9136, 0.685], ["N", 0.032, 0.4146, 0.6994], ["Mg", 0.4273, 0.9107, 0.8747], ["N", 0.19, 0.6991, 0.6206], ["N", 0.1556, 0.5796, 0.4499], ["O", 0.2685, 0.0156, 0.6081], ["O", 0.6912, 0.5521, 0.9586], ["Mg", 0.2196, 0.8348, 0.5201], ["Mg", 0.803, 0.648, 0.9264], ["Mg", 0.0669, 0.5561, 0.5074], ["Mg", 0.8937, 0.1722, 0.5595], ["O", 0.3255, 0.0059, 0.5133], ["O", 0.0695, 0.2613, 0.8309], ["O", 0.2921, 0.4016, 0.8343], ["O", 0.8619, 0.7502, 0.8105], ["Mg", 0.5301, 0.6573, 0.7126], ["O", 0.22, 0.2644, 0.4647], ["B", 0.5416, 0.4649, 0.4959], ["Mg", 0.0181, 0.0169, 0.5123], ["Mg", 0.8715, 0.1222, 0.7626], ["O", 0.4479, 0.8737, 0.7447], ["N", 0.1242, 0.5894, 0.7734], ["Mg", 0.9585, 0.468, 0.646], ["Mg", 0.3947, 0.0402, 0.6469], ["N", 0.4985, 0.538, 0.8755], ["O", 0.5607, 0.9103, 0.4666], ["O", 0.7784, 0.3021, 0.8852], ["O", 0.2932, 0.7939, 0.4676], ["Mg", 0.9963, 0.8455, 0.8261], ["Mg", 0.345, 0.8262, 0.7007], ["Mg", 0.8629, 0.779, 0.6474], ["Mg", 0.7277, 0.9539, 0.4862], ["N", 0.1525, 0.6553, 0.9672], ["Mg", 0.8489, 0.4176, 0.7173], ["O", 0.5611, 0.158, 0.767], ["O", 0.8909, 0.1612, 0.6719], ["Mg", 0.7586, 0.8222, 0.7707], ["Mg", 0.9278, 0.5991, 0.7941], ["O", 0.9252, 0.5286, 0.9077], ["O", 0.4538, 0.6559, 0.8152], ["O", 0.1841, 0.5856, 0.8749], ["O", 0.7925, 0.1427, 0.6104], ["Mg", 0.3991, 0.3704, 0.5652], ["B", 0.9004, 0.1523, 0.6323], ["Mg", 0.2089, 0.7453, 0.855], ["N", 0.5966, 0.3479, 0.5836], ["O", 0.5145, 0.7429, 0.9531], ["Mg", 0.4284, 0.1635, 0.9053], ["O", 0.2933, 0.2885, 0.9084], ["O", 0.3885, 0.1495, 0.8436], ["N", 0.9988, 0.2182, 0.9533], ["N", 0.0639, 0.1826, 0.5315], ["O", 0.0369, 0.0965, 0.7445], ["B", 0.1158, 0.7155, 0.7721], ["O", 0.7561, 0.7982, 0.9046], ["O", 0.5601, 0.2292, 0.9398], ["O", 0.5474, 0.5328, 0.6687]]}, "structure_after_r2scan": {"lattice_angstrom": [[11.361, 0.0, 0.0], [0.0, 11.361, 0.0], [0.0, 0.0, 33.722]], "sites_fractional": [["Ge", 0.9639, 0.9902, 0.421], ["Ge", 0.2694, 0.2759, 0.4178], ["Ge", 0.0285, 0.4971, 0.4275], ["Ge", 0.2221, 0.7173, 0.4316], ["Ge", 0.5449, 0.0164, 0.425], ["Ge", 0.7432, 0.2386, 0.4369], ["Ge", 0.488, 0.4831, 0.4152], ["Ge", 0.7823, 0.7855, 0.4114], ["Ge", 0.1246, 0.3768, 0.3754], ["Ge", 0.3829, 0.1174, 0.3845], ["Ge", 0.1189, 0.8673, 0.3845], ["Ge", 0.3701, 0.6351, 0.3807], ["Ge", 0.6366, 0.358, 0.3805], ["Ge", 0.8626, 0.1383, 0.3787], ["Ge", 0.6229, 0.8794, 0.3745], ["Ge", 0.8874, 0.6134, 0.3824], ["Ge", 0.9984, 0.2481, 0.3363], ["Ge", 0.2478, 0.9958, 0.3412], ["Ge", 0.9992, 0.7501, 0.3385], ["Ge", 0.2533, 0.5046, 0.337], ["Ge", 0.4994, 0.2471, 0.3385], ["Ge", 0.7544, 0.0049, 0.3358], ["Ge", 0.4971, 0.7487, 0.3363], ["Ge", 0.7494, 0.4984, 0.339], ["Ge", 0.125, 0.125, 0.2948], ["Ge", 0.375, 0.375, 0.2948], ["Ge", 0.125, 0.625, 0.2948], ["Ge", 0.375, 0.875, 0.2948], ["Ge", 0.625, 0.125, 0.2948], ["Ge", 0.875, 0.375, 0.2948], ["Ge", 0.625, 0.625, 0.2948], ["Ge", 0.875, 0.875, 0.2948], ["Ge", 0.0, 0.0, 0.2527], ["Ge", 0.25, 0.25, 0.2527], ["Ge", 0.0, 0.5, 0.2527], ["Ge", 0.25, 0.75, 0.2527], ["Ge", 0.5, 0.0, 0.2527], ["Ge", 0.75, 0.25, 0.2527], ["Ge", 0.5, 0.5, 0.2527], ["Ge", 0.75, 0.75, 0.2527], ["Ge", 0.125, 0.375, 0.2106], ["Ge", 0.375, 0.125, 0.2106], ["Ge", 0.125, 0.875, 0.2106], ["Ge", 0.375, 0.625, 0.2106], ["Ge", 0.625, 0.375, 0.2106], ["Ge", 0.875, 0.125, 0.2106], ["Ge", 0.625, 0.875, 0.2106], ["Ge", 0.875, 0.625, 0.2106], ["Ge", 0.0, 0.25, 0.1684], ["Ge", 0.25, 0.0, 0.1684], ["Ge", 0.0, 0.75, 0.1684], ["Ge", 0.25, 0.5, 0.1684], ["Ge", 0.5, 0.25, 0.1684], ["Ge", 0.75, 0.0, 0.1684], ["Ge", 0.5, 0.75, 0.1684], ["Ge", 0.75, 0.5, 0.1684], ["Ge", 0.125, 0.125, 0.1263], ["Ge", 0.375, 0.375, 0.1263], ["Ge", 0.125, 0.625, 0.1263], ["Ge", 0.375, 0.875, 0.1263], ["Ge", 0.625, 0.125, 0.1263], ["Ge", 0.875, 0.375, 0.1263], ["Ge", 0.625, 0.625, 0.1263], ["Ge", 0.875, 0.875, 0.1263], ["Ge", 0.9989, 0.9998, 0.0839], ["Ge", 0.2559, 0.2444, 0.0824], ["Ge", 0.0039, 0.4987, 0.0837], ["Ge", 0.2413, 0.7579, 0.0832], ["Ge", 0.5045, 0.9989, 0.0836], ["Ge", 0.7413, 0.2582, 0.0873], ["Ge", 0.4968, 0.4984, 0.084], ["Ge", 0.7524, 0.7514, 0.0821], ["Ge", 0.1143, 0.3544, 0.0411], ["Ge", 0.39, 0.1253, 0.0386], ["Ge", 0.1153, 0.8812, 0.0366], ["Ge", 0.3665, 0.6237, 0.0448], ["Ge", 0.6125, 0.3654, 0.0412], ["Ge", 0.8585, 0.1247, 0.0494], ["Ge", 0.6359, 0.8866, 0.038], ["Ge", 0.8819, 0.624, 0.0417], ["Ge", 0.9531, 0.2595, 0.0052], ["Ge", 0.2694, 0.9908, 0.9988], ["Ge", 0.0224, 0.7213, 0.9956], ["Ge", 0.25, 0.5383, 0.9902], ["Ge", 0.5564, 0.1992, 0.9949], ["Ge", 0.7292, 0.0565, 0.9985], ["Ge", 0.4785, 0.7738, 0.0061], ["Ge", 0.7519, 0.4871, 0.006], ["O", 0.2637, 0.0792, 0.7883], ["O", 0.7816, 0.2759, 0.7429], ["Mg", 0.2738, 0.8535, 0.6117], ["N", 0.8116, 0.0647, 0.953], ["B", 0.863, 0.0446, 0.8383], ["O", 0.9331, 0.7396, 0.953], ["Mg", 0.7648, 0.4006, 0.609], ["O", 0.5216, 0.7556, 0.8726], ["B", 0.4504, 0.7388, 0.5691], ["Mg", 0.7242, 0.7394, 0.581], ["Mg", 0.3718, 0.0722, 0.5687], ["O", 0.8136, 0.0101, 0.8726], ["B", 0.7301, 0.5914, 0.7327], ["N", 0.7466, 0.9907, 0.7469], ["Mg", 0.7222, 0.7475, 0.8504], ["O", 0.5354, 0.0045, 0.9064], ["O", 0.4227, 0.4502, 0.5134], ["N", 0.9685, 0.6485, 0.6637], ["Mg", 0.0301, 0.7973, 0.5731], ["O", 0.8382, 0.0199, 0.529], ["Mg", 0.4141, 0.8811, 0.4989], ["Mg", 0.8951, 0.2897, 0.8407], ["Mg", 0.0248, 0.203, 0.6979], ["Mg", 0.2428, 0.0953, 0.7294], ["Mg", 0.5369, 0.5356, 0.6078], ["Mg", 0.705, 0.1209, 0.9048], ["N", 0.6559, 0.1091, 0.4468], ["Mg", 0.3124, 0.7291, 0.9437], ["O", 0.5077, 0.039, 0.6022], ["B", 0.1581, 0.3614, 0.6974], ["Mg", 0.3819, 0.2983, 0.7107], ["Mg", 0.0902, 0.1027, 0.8053], ["O", 0.1944, 0.3892, 0.9942], ["O", 0.0424, 0.7999, 0.8811], ["Mg", 0.2248, 0.2392, 0.858], ["Mg", 0.083, 0.3535, 0.5614], ["Mg", 0.4892, 0.8094, 0.8055], ["O", 0.0232, 0.0767, 0.4592], ["O", 0.9599, 0.9932, 0.821], ["Mg", 0.1224, 0.0894, 0.5862], ["Mg", 0.2337, 0.1663, 0.5136], ["Mg", 0.719, 0.2525, 0.6872], ["O", 0.2486, 0.06, 0.9524], ["Mg", 0.0234, 0.5949, 0.7191], ["Mg", 0.0532, 0.6398, 0.9135], ["Mg", 0.6008, 0.8458, 0.9194], ["Mg", 0.0312, 0.2525, 0.4764], ["O", 0.756, 0.5658, 0.8702], ["N", 0.9675, 0.4195, 0.4682], ["Mg", 0.1215, 0.4606, 0.8313], ["O", 0.3941, 0.1221, 0.701], ["O", 0.7963, 0.3969, 0.6649], ["B", 0.8774, 0.5281, 0.571], ["O", 0.216, 0.9249, 0.7223], ["N", 0.9441, 0.4343, 0.589], ["Mg", 0.429, 0.4668, 0.8173], ["Mg", 0.313, 0.4582, 0.8934], ["O", 0.708, 0.8399, 0.6354], ["Mg", 0.232, 0.6169, 0.5692], ["B", 0.6529, 0.359, 0.5491], ["Mg", 0.5254, 0.5648, 0.9388], ["Mg", 0.1494, 0.9498, 0.9013], ["B", 0.8182, 0.9531, 0.7185], ["O", 0.1145, 0.7076, 0.5343], ["Mg", 0.6242, 0.3348, 0.7634], ["N", 0.8452, 0.8967, 0.4415], ["O", 0.8105, 0.1376, 0.8168], ["B", 0.4849, 0.6402, 0.8601], ["Mg", 0.267, 0.4461, 0.4857], ["O", 0.7623, 0.3079, 0.5421], ["O", 0.8886, 0.5647, 0.5318], ["O", 0.3655, 0.3958, 0.4328], ["Mg", 0.2845, 0.896, 0.7756], ["Mg", 0.8174, 0.4338, 0.5015], ["N", 0.3505, 0.7862, 0.5555], ["B", 0.0594, 0.6903, 0.6424], ["O", 0.0395, 0.7569, 0.7469], ["O", 0.3705, 0.9318, 0.8252], ["N", 0.548, 0.7044, 0.587], ["O", 0.1908, 0.2432, 0.7039], ["Mg", 0.277, 0.5165, 0.7457], ["Mg", 0.437, 0.2412, 0.8021], ["Mg", 0.8946, 0.8837, 0.9123], ["O", 0.5562, 0.34, 0.6995], ["O", 0.1814, 0.4717, 0.5354], ["O", 0.3569, 0.5181, 0.603], ["Mg", 0.6553, 0.0396, 0.7983], ["B", 0.8704, 0.5159, 0.87], ["N", 0.633, 0.5122, 0.7337], ["N", 0.9312, 0.4677, 0.838], ["O", 0.3506, 0.8564, 0.9875], ["O", 0.0076, 0.1652, 0.6207], ["O", 0.8548, 0.3776, 0.9863], ["O", 0.2009, 0.0436, 0.8548], ["O", 0.6328, 0.4365, 0.5152], ["O", 0.6474, 0.8665, 0.8122], ["O", 0.7112, 0.7105, 0.7237], ["Mg", 0.6446, 0.4215, 0.8655], ["B", 0.3069, 0.0483, 0.8296], ["O", 0.402, 0.8633, 0.653], ["Mg", 0.1789, 0.2252, 0.9507], ["Mg", 0.8788, 0.3498, 0.9282], ["Mg", 0.5527, 0.0825, 0.7193], ["O", 0.2796, 0.8287, 0.9001], ["Mg", 0.5454, 0.8661, 0.6205], ["O", 0.5451, 0.5314, 0.4616], ["B", 0.9401, 0.0903, 0.9471], ["Mg", 0.0442, 0.9178, 0.7229], ["O", 0.8691, 0.8465, 0.5726], ["O", 0.3461, 0.6415, 0.7096], ["O", 0.3521, 0.5435, 0.9504], ["O", 0.8475, 0.5582, 0.7413], ["B", 0.5767, 0.4611, 0.6987], ["Mg", 0.3462, 0.5475, 0.6605], ["O", 0.2582, 0.4307, 0.6916], ["Mg", 0.7625, 0.999, 0.6508], ["O", 0.1614, 0.7819, 0.8031], ["O", 0.6353, 0.1107, 0.6688], ["Mg", 0.6111, 0.1715, 0.6121], ["O", 0.096, 0.9444, 0.553], ["O", 0.3852, 0.3827, 0.7631], ["O", 0.7764, 0.572, 0.5915], ["O", 0.6995, 0.8667, 0.534], ["O", 0.0076, 0.0058, 0.9302], ["B", 0.8047, 0.9113, 0.5465], ["O", 0.5673, 0.3596, 0.8187], ["O", 0.306, 0.2317, 0.5609], ["N", 0.8886, 0.9132, 0.6902], ["N", 0.0379, 0.3979, 0.6982], ["Mg", 0.4169, 0.9066, 0.8789], ["N", 0.1462, 0.728, 0.619], ["N", 0.148, 0.5862, 0.4507], ["O", 0.2602, 0.0253, 0.612], ["O", 0.6882, 0.5442, 0.962], ["Mg", 0.2075, 0.8486, 0.5224], ["Mg", 0.7971, 0.6389, 0.9281], ["Mg", 0.0516, 0.5703, 0.5096], ["Mg", 0.8773, 0.1852, 0.5575], ["O", 0.3175, 0.0137, 0.516], ["O", 0.064, 0.2515, 0.834], ["O", 0.285, 0.3919, 0.8386], ["O", 0.8552, 0.7376, 0.8103], ["Mg", 0.5172, 0.6709, 0.723], ["O", 0.2094, 0.2719, 0.4667], ["B", 0.5282, 0.4728, 0.4975], ["Mg", 0.0057, 0.029, 0.5147], ["Mg", 0.8595, 0.132, 0.7598], ["O", 0.4428, 0.8218, 0.7499], ["N", 0.1169, 0.5756, 0.7754], ["Mg", 0.9563, 0.4695, 0.6473], ["Mg", 0.3897, 0.0399, 0.65], ["N", 0.4925, 0.5315, 0.8811], ["O", 0.5436, 0.9144, 0.4648], ["O", 0.7702, 0.2913, 0.8878], ["O", 0.2828, 0.8026, 0.4691], ["Mg", 0.9933, 0.8287, 0.8265], ["Mg", 0.3342, 0.8134, 0.7026], ["Mg", 0.8179, 0.7562, 0.6717], ["Mg", 0.7081, 0.967, 0.4856], ["N", 0.1472, 0.6475, 0.9709], ["Mg", 0.8671, 0.4007, 0.7185], ["O", 0.5566, 0.1557, 0.7712], ["O", 0.8732, 0.1619, 0.6743], ["Mg", 0.7551, 0.8181, 0.7704], ["Mg", 0.9186, 0.584, 0.7947], ["O", 0.9186, 0.518, 0.9103], ["O", 0.4408, 0.6443, 0.8207], ["O", 0.1786, 0.5746, 0.8794], ["O", 0.7987, 0.1454, 0.6091], ["Mg", 0.3853, 0.3796, 0.5674], ["B", 0.897, 0.1616, 0.6347], ["Mg", 0.205, 0.7314, 0.8583], ["N", 0.5891, 0.3546, 0.5854], ["O", 0.5103, 0.734, 0.9558], ["Mg", 0.4186, 0.1569, 0.909], ["O", 0.2853, 0.2812, 0.9119], ["O", 0.3824, 0.1412, 0.8471], ["N", 0.9943, 0.2085, 0.9556], ["N", 0.0493, 0.1949, 0.534], ["O", 0.0283, 0.0935, 0.7452], ["B", 0.1121, 0.7019, 0.7747], ["O", 0.7517, 0.7891, 0.9059], ["O", 0.5422, 0.2283, 0.9443], ["O", 0.5305, 0.5312, 0.6685]]}, "definitions": "The barrier for holes is the channel's valence edge less the insulator's, and that for electrons is the insulator's conduction edge less the channel's. By our own rule, the glass's valence edge passes over one filled level for every 20 anions, which in oxides usually puts it 0.2 to 0.7 eV under the highest, and with nitrogen can put it further. Its conduction edge passes over up to as many empty levels that are spread over fewer than ten atoms.", "notes_on_the_results": {"why_null": "Most of this design's stacks have no gap, so charge can cross their interfaces and pin the line-up. The mean barriers are left null, as are those of each stack with no gap."}, "run_times": ["r²SCAN and HSE06 on the channel's crystal in our DFT code (8 atoms): 44 s on 16 vCPUs (Intel Xeon).", "melt, quench and vibrations of the glass with PET-MAD, 6 runs (140 atoms): 2,367 to 2,577 s each on 4 vCPUs (AMD EPYC).", "r²SCAN relaxation of the glass in our DFT code, 6 runs (140 atoms): 240 to 1,076 s each on 16 vCPUs (Intel Xeon).", "levels of the glass in our DFT code, once with HSE06 and twice with dielectric-dependent PBE0, 6 runs (140 atoms): 317 to 1,332 s each on 16 vCPUs (AMD EPYC, Intel Xeon).", "melt and quench of the insulator on the channel with PET-MAD, 10 runs (272 atoms): 751 to 1,370 s each on 16 vCPUs (AMD EPYC, Intel Xeon).", "r²SCAN relaxation of the stack in our DFT code, 10 runs (272 atoms): 506 to 1,845 s each on 16 vCPUs (AMD EPYC, Intel Xeon)."]}